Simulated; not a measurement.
{"formula": "Zr4TiBi", "space_group": "C2/c", "property": "relaxed structure and formation energy", "method": {"name": "r²SCAN", "program": "our DFT code", "known_error": "On alloys and other crystals with few anions or none in our tests, it missed measured formation enthalpies by 0.05 eV per atom and volumes by 1.5% on average. Its competing phases and elements may have used any of our builds. Put on one zero, their energies agreed within 0.13 meV per atom in nine of ten, but about one magnetic run in fifty ended in another state."}, "notes": ["A learned potential took the relaxation's first steps, and DFT finished it. No distortion of lower symmetry was looked for, except any that an order of spins or orbitals brings, so the crystal may be unstable against one.", "The values with spin–orbit coupling rest on a further run, with no atom moved. All the others leave it out. In our tests on six compounds, our DFT code and VASP differed by 0.01 eV per atom on average in the coupling's effect on the formation energy.", "The hull is built from a list of measured and predicted phases of these elements, in the same method. Most of those were relaxed by a learned potential and then loosely by DFT, which in a few left the potential's cell as it was.", "In our tests the cohesive energies of 22 transition metals missed by 0.4 eV per atom on average, and a compound carries its elements' errors in proportion.", "Without spin–orbit coupling, which lowers free atoms of Tl, Pb, Bi and Po, the cohesive energy is too high.", "The states at the Fermi level are averaged over about 0.1 eV.", "A label such as Zr1 counts that element's sites, in the structure's order.", "The formation energy is relative to ω-Zr (lower in r²SCAN than its usual form), ω-Ti (lower in r²SCAN than its usual form) and rhombohedral Bi.", "Our list of phases has no other structure of this formula, so none was compared."], "values": {"formation_energy_eV_per_atom": -0.104, "energy_above_hull_meV_per_atom": 113, "cohesive_energy_eV_per_atom": 5.06, "band_gap_eV": 0.0, "states_at_fermi_level_per_eV_per_atom": 1.01, "unenhanced_sommerfeld_coefficient_mJ_per_K2_per_mol_of_atoms": 2.38, "density_g_per_cm3": 7.45, "volume_Å3_per_atom": 23.08, "magnetic_order": "none", "formation_energy_with_spin_orbit_eV_per_atom": -0.089, "band_gap_with_spin_orbit_eV": 0.0, "states_at_fermi_level_with_spin_orbit_per_eV_per_atom": 1.01, "dimensions_of_bonding": 3, "is_polar": false, "nearest_neighbours_Å": {"Zr–Ti": 2.84, "Zr–Bi": 3.04}, "neighbours": {"Zr1": "2 Ti at 2.86 and 2.90 Å, 2 Bi at 3.04 and 3.18 Å and 7 Zr at 3.11 to 3.54 Å", "Zr2": "2 Ti at 2.84 and 2.87 Å, 3 Bi (1 at 3.05, 1 at 3.30 and 1 at 3.31 Å) and 7 Zr at 3.19 to 3.66 Å", "Ti": "8 Zr at 2.84 to 2.90 Å and 2 Ti at 2.87 Å", "Bi": "10 Zr at 3.04 to 3.31 Å"}, "lowest_mixture_of_other_formulas": [{"formula": "Zr6TiBi2", "space_group": "P-62m", "share_of_atoms": 0.75, "formation_energy_eV_per_atom": -0.29, "structure_is_from": "OQMD"}, {"formula": "Zr", "share_of_atoms": 0.167}, {"formula": "Ti", "share_of_atoms": 0.083}], "energy_above_that_mixture_meV_per_atom": 113}, "structure": {"cell": {"a": 8.13, "b": 12.748, "c": 5.744, "beta": 111.47}, "sites": [["Zr", "8f", 0.0986, 0.1869, 0.0635], ["Zr", "8f", 0.2109, 0.4111, 0.3579], ["Ti", "4e", 0, 0.9987, 0.25], ["Bi", "4e", 0, 0.6148, 0.25]], "relaxed_in": "r²SCAN", "before_relaxation": {"source": "a calculated one from the Alexandria database", "space_group": "C2/c", "cell": {"a": 8.148, "b": 12.734, "c": 5.724, "beta": 110.77}, "sites": [["Zr", "8f", 0.1011, 0.1871, 0.0646], ["Zr", "8f", 0.2111, 0.4093, 0.3584], ["Ti", "4e", 0, 0.9983, 0.25], ["Bi", "4e", 0, 0.6138, 0.25]]}}, "notes_on_the_results": {"notes": ["No lower state came from starting with parallel or opposed spins."]}, "run_times": {"relaxation_and_ground_state": ["The learned potential PET-MAD, first guess at the structure, which DFT may not use (12 atoms): 12 s on 4 vCPUs (AMD EPYC).", "Our DFT code, r²SCAN single point, 2 runs (12 atoms): 17 s (120 k-points, light settings) and 48 s (36 k-points, spin-polarised) on 4 vCPUs (Intel Xeon).", "Our DFT code, r²SCAN single point, 16 runs: from 15 s (12 atoms, 120 k-points, spin-polarised, light settings) to 65 s (24 atoms, 60 k-points, spin-polarised, light settings) on 16 vCPUs, summing to 7.7 min.", "Our DFT code, r²SCAN relaxation (12 atoms, 150 k-points, 7 steps): 25 s on 16 vCPUs (Intel Xeon).", "Our DFT code, r²SCAN single point with band energies (12 atoms, 160 k-points, bands at 222 k-points): 26 s on 16 vCPUs (Intel Xeon).", "Our DFT code, r²SCAN single point with density of states (12 atoms, 80 k-points, 640-point k-mesh for the density of states): 25 s on 16 vCPUs (Intel Xeon).", "Our DFT code, r²SCAN+SOC single point with density of states (12 atoms, 80 k-points, 640-point k-mesh for the density of states): 46 s on 16 vCPUs (AMD EPYC).", "Together these used 2.7 vCPU-hours."]}}